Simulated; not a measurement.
{"formula": "La6Co2Al", "space_group": "Immm", "property": "orbital make-up of the electronic states", "method": {"name": "r²SCAN, with Löwdin's projections of the states", "program": "our DFT code", "known_error": "In our tests on 61 crystals, our DFT code and VASP agreed within 0.05 eV on a centre and 1 point on a share nine times in ten, but another choice of orbitals often changes a share by 10 to 60% of itself, and typically moves a centre by 0.1 eV, or by 0.3 for an early metal's d and 0.7 for a metal's p."}, "notes": ["Our DFT code projects the states on free atoms' orbitals, made orthogonal by Löwdin's method, and our own script averages over energy, so counts and shares are approximate.", "A shell's centre is the mean energy of the middle 80% of its filled states, over all its element's atoms, and its marks are the means around their 10% and 90% points. Its count includes its share of the bonds, so a formally empty shell has one too.", "Energies are from the Fermi level, and states are counted down to −12 eV, or −17 for La 5d and Al 3p. A shell may have gaps between its marks, so its centre is a mean and needn't be a level. Weight in a distant band can pull a mark far out, and the centre too.", "Densities of states are of both spins, and are converged to about 5%, except beside narrow peaks and in dips. Those at the Fermi level are averaged over about 0.1 eV, so beside a steep edge they take in its tail.", "The rest of the states lies in shells that aren't named, such as most elements' outer s, or in no orbital, as between the atoms. Most metals' empty p shells aren't projected on, so their neighbours' counts and shares take in part of that weight.", "The d shell of La is wide enough to take in part of the neighbours' states, so its weight in the filled states and at the Fermi level can be too high.", "The f shell of La is empty in the free atom, so its count is mixed in from other states, and its weight in the filled states and at the Fermi level depends much on the projection.", "The remaining notes are on the crystal's structure and ground state.", "r²SCAN puts the magnetic metals Cr, Fe and Co too low in energy beside many of their compounds, so one that has been made can seem unstable, most of all where that element is among its competing phases."], "structure": {"cell": {"a": 9.344, "b": 10.309, "c": 10.584}, "sites": [["La", "8l", 0, 0.3026, 0.225], ["La", "8m", 0.186, 0, 0.168], ["La", "8n", 0.2994, 0.3294, 0], ["Co", "4g", 0, 0.2393, 0], ["Co", "4i", 0, 0, 0.3462], ["Al", "2b", 0, 0.5, 0.5], ["Al", "2d", 0.5, 0, 0.5]], "relaxed_in": "r²SCAN", "starting_structure": "a calculated one from the Alexandria database"}, "values": {"filled_shells": {"La 5d": {"electrons_per_atom": 2.3, "centre_eV": -1.39, "lower_mark_eV": -3.0, "upper_mark_eV": -0.2}, "La 4f": {"electrons_per_atom": 0.2, "centre_eV": -1.16, "lower_mark_eV": -2.1, "upper_mark_eV": -0.2}, "Co 3d": {"electrons_per_atom": 7.9, "centre_eV": -1.57, "lower_mark_eV": -2.1, "upper_mark_eV": -0.7}, "Al 3p": {"electrons_per_atom": 2.1, "centre_eV": -1.39, "lower_mark_eV": -2.7, "upper_mark_eV": -0.3}}, "states_at_the_fermi_level_per_eV_per_atom": 0.88, "mean_states_per_eV_per_atom_in_ranges_from_the_fermi_level": {"−1.5 to 0 eV": 1.25, "−0.3 to 0 eV": 1.09, "0 to 0.3 eV": 0.58, "0 to 1.5 eV": 1.17}, "shares_at_the_fermi_level_percent": {"La 5d": 58, "Co 3d": 14, "Al 3p": 8, "La 4f": 6, "the rest": 14}, "states_at_the_fermi_level_per_eV_per_atom_of_its_element": {"La 5d": 0.76, "La 4f": 0.083, "Co 3d": 0.54, "Al 3p": 0.62}}, "ground_state": {"method": "r²SCAN", "program": "our DFT code", "energy_above_hull_meV_per_atom": 28, "magnetic_order": "none"}, "notes_on_the_results": {"notes": ["Within 1.5 eV of the Fermi level the density of states, per eV and atom and averaged over about 0.1 eV, is highest (2.48) at the lower end of that range. Within 1.5 eV of the Fermi level it is lowest (0.55) at +0.25 eV."]}, "run_times": {"this_property": ["Our DFT code, r²SCAN single point with density of states (18 atoms, 5×5×5 k-mesh, 10×10×10 k-mesh for the density of states): 1.9 min on 16 vCPUs (AMD EPYC)."]}}